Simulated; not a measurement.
{"formula": "CsScTeSe", "space_group": "R3m", "property": "electric field gradients and quadrupole couplings", "method": {"name": "r²SCAN+rVV10", "program": "dft", "known_error": "In our tests on 74 crystals, 83 quadrupole couplings of various elements lay typically 10% from the measured ones, and within 25% four times in five, though small ones can be far off."}, "notes": ["The gradients are for atoms at rest. Vzz is the tensor's principal value of largest size. A coupling is the size of eQVzz/h, for the isotope's tabulated quadrupole moment Q (Stone, IAEA, INDC(NDS)-0833, 2021).", "Spin–orbit coupling is left out, which can move the gradients at and beside Te. In our tests it moved some heavy elements' by next to nothing, and Bi's in Bi₂Se₃ by over half.", "The remaining notes are on the crystal's structure and ground state.", "Without spin–orbit coupling, a narrow gap in r²SCAN+rVV10 of a compound of Sb, Te, Hg or Tl can be too wide as well as too narrow.", "With spin–orbit coupling a gap in r²SCAN+rVV10 is usually too narrow, so it needn't be nearer the real one than the gap without."], "structure": {"cell": {"a": 4.148, "c": 25.701}, "sites": [["Cs", "3a", 0, 0, 0], ["Sc", "3a", 0, 0, 0.1778], ["Te", "3a", 0, 0, 0.7785], ["Se", "3a", 0, 0, 0.5653]], "relaxed_in": "r²SCAN+rVV10", "starting_structure": "a calculated one from the Alexandria database"}, "values": {"sites": {"Cs": {"Vzz_1e21_V_per_m2": -17.0, "asymmetry": 0.0, "isotope": "133Cs", "quadrupole_coupling_size_MHz": 1.41, "highest_NQR_line_MHz": 0.303}, "Sc": {"Vzz_1e21_V_per_m2": 0.125, "asymmetry": 0.0, "Vzz_axis": "along c", "isotope": "45Sc", "quadrupole_coupling_size_MHz": 0.666, "highest_NQR_line_MHz": 0.143}, "Te": {"Vzz_1e21_V_per_m2": -0.3, "asymmetry": 0.0}, "Se": {"Vzz_1e21_V_per_m2": -1.9, "asymmetry": 0.0}}}, "ground_state": {"method": "r²SCAN+rVV10", "program": "dft", "energy_above_hull_meV_per_atom": 20, "magnetic_order": "none"}, "run_times": {"this_property": ["r²SCAN+rVV10 single point with electric field gradients (4 atoms, 392 k-points): 13 s on 4 vCPUs (Intel Xeon)."]}}